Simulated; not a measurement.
{"formula": "Ag12TeO7", "space_group": "R-3", "property": "Bader charges", "method": {"name": "r²SCAN, with Bader's analysis of the density", "program": "our DFT code", "known_error": "In our tests on over 100 crystals, our DFT code's and VASP's mean charges of an element differed by 0.01 e in the median, and by about 0.3 e at most, in perchlorates, where our DFT code's match a calculation with all the electrons."}, "notes": ["Sites are numbered by element in the order of the structure's list, and are given only where an element's atoms differ by 0.05 e or more.", "A Bader charge is not an oxidation state: in a salt it's usually smaller, and in an alloy it also counts how the atoms share the space.", "Our own script averages the atoms' charges, and gives any maximum of the density on a bond between two like atoms of a non-metal or metalloid to those atoms.", "Electrons between the atoms, as in an electride, count as an atom's unless the density has a maximum there.", "The values leave out spin–orbit coupling."], "structure": {"cell": {"a": 11.413, "c": 7.824}, "sites": [["Ag", "18f", 0.0142, 0.4059, 0.6908], ["Ag", "18f", 0.072, 0.8735, 0.3549], ["Te", "3a", 0, 0, 0], ["O", "3b", 0, 0, 0.5], ["O", "18f", 0.0711, 0.9087, 0.8593]], "relaxed_in": "r²SCAN", "starting_structure": "a calculated one from the Alexandria database"}, "values": {"mean_charges_e": {"Ag": 0.4, "Te": 3.29, "O": -1.15}, "charges_of_unlike_sites_e": {"O1": -1.05, "O2": -1.17}, "mean_basin_volumes_Å3": {"Ag": 17.3, "Te": 8.7, "O": 11.2}}, "ground_state": {"method": "r²SCAN", "program": "our DFT code", "energy_above_hull_meV_per_atom": 61, "magnetic_order": "none"}, "run_times": {"this_property": ["Our DFT code, r²SCAN single point with Bader charges (20 atoms, 7×7×7 k-mesh): 29 s on 16 vCPUs (Intel Xeon)."]}}